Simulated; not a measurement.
{"material": "AlN with Mg on 25% of the cation sites and Ta on 12.5% of the cation sites, as a (0001) film at 0% biaxial strain", "series": ["AlN with 2n Mg on cation sites and n Ta on cation sites, in a cell of 48 formula units, as a film at 0% strain: the number n changes", "AlN with 12 Mg on cation sites and 6 Ta on cation sites, in a cell of 48 formula units, as a film: the strain changes"], "method": "Plane-wave PAW DFT in our DFT code, with static nuclei, in a neutral periodic cell of 48 formula units, Al30Mg12Ta6N48. Structures were searched with the learned potential PET-MAD, which also proposed the steps, and relaxed on r²SCAN+rVV10's forces at the k-point (¼, ¼, ¼). Values in r²SCAN, PBEsol and LDA are each relaxed again in that functional, on its own lattice, and HSE06's are single points on the r²SCAN+rVV10 structures. Energies, gaps and charges are taken on four k-points that include Γ, after a search for lower electronic states, which also tries spin in the main method, and in the others if the gap is narrow. A gap is between the last filled and the first empty level there, a defect's included. The smooth cutoff is centred at 570 eV, or 510 eV in HSE06. The film is a bulk cell with no surfaces, whose plane is held at this strain from the same composition's stress-free wurtzite phase (positive is tensile). Its height is free. The cations are in one fixed quasi-random arrangement. Coordinations are Hoppe's effective ones, with their weighted bond lengths. The layered structure is the wurtzite's own cell, relaxed with each column's mean buckling held at zero, so it needn't be a minimum. Two cells' levels are lined up by the mean electrostatic potential at their N atoms. There is no vibrational, surface or interface energy.", "known_errors": ["The checks against measurements give mean differences, for r²SCAN+rVV10 unless another method is named. Our marks were set beforehand. A value's is in brackets, and changes between compositions or stresses have to be within 50% of their size, with 80% going the right way.", "The lattice constant a, against AlScN and GaScN films: 0.8% off on 13 values (mark 1%); the changes are 31% off; 9 of 9 go the right way. This met our marks.", "The ratio c/a, against AlScN, AlBN, GaScN and ZnMgO films: 0.9% off on 20 values (mark 1.5%); the changes are 33% off; 12 of 12 go the right way. This met our marks.", "The HSE06 gap, against AlScN, AlBN, AlYN and ZnMgO films: 12% off on 13 values (mark 10%); the changes are 39% off; 7 of 8 go the right way. This missed our marks.", "The dopant's share past which rock salt is lower than wurtzite, against where it first appears in films: 33% off on 4 values (mark 25%). This missed our marks. It's 49% against 35 to 40% in AlScN, 37% against 58% in ZnMgO, and 19% against 30% in AlCrN.", "Other dopants weren't checked, nor the effects of vacancies or strain.", "VASP's r²SCAN+rVV10 differs by 1% on 7 energies (of 339 meV per formula unit on average).", "In undoped crystals, on 33 energies (of 350 meV per formula unit on average), the differences from the RPA are 3% for r²SCAN+rVV10, 5% for r²SCAN, 9% for PBEsol, 6% for LDA and 4% for HSE06.", "A doped cell's stress-free phases are searched twice, the second time harder. So a lower form may remain.", "Another quasi-random arrangement of the dopants changed 36 energies between phases by 5% on average, and 27 meV per formula unit at most."], "energy_over_the_wurtzite_phase_meV_per_formula_unit": {"layered hexagonal (held flat)": {"r²SCAN+rVV10": 225.8, "r²SCAN": 235.0, "PBEsol": 195.8, "LDA": 189.8, "HSE06": 228.8, "methods_agree_on_the_sign": "yes"}}, "lowest_of_these": {"r²SCAN+rVV10": "wurtzite", "r²SCAN": "wurtzite", "PBEsol": "wurtzite", "LDA": "wurtzite", "HSE06": "wurtzite"}, "changes": {"from": "AlN with Mg on 25% of the cation sites and Ta on 12.5% of the cation sites, stress-free", "the layered hexagonal (held flat) phase's energy over the wurtzite phase's, in meV per formula unit": {"r²SCAN+rVV10": 174.5, "r²SCAN": 172.1, "PBEsol": 169.4, "LDA": 174.2, "HSE06": 175.5, "methods_agree_on_the_sign": "yes"}, "the wurtzite phase's gap, in eV": {"r²SCAN+rVV10": 0.0, "r²SCAN": 0.0, "PBEsol": 0.0, "LDA": 0.0, "HSE06": 0.0, "methods_agree_on_the_sign": "too close to tell"}, "the wurtzite phase's last filled and first empty levels, in eV": {"HSE06": [0.0, 0.0]}}, "phases": {"wurtzite": {"search": "PET-MAD relaxed 17 starts, of which 17 kept this phase, and r²SCAN+rVV10 refined 1.", "r²SCAN+rVV10": {"a_A": 3.218, "c_A": 5.051, "c_over_a": 1.57, "mean_u": 0.3865, "least_and_most_buckling_of_a_column_A": [0.4, 0.7], "volume_per_cation_site_A3": 22.64, "by_element": {"Al": {"coordination": 3.9, "bond_A": 1.897, "bader_charge_e": 2.49}, "Ta": {"coordination": 3.9, "bond_A": 1.947, "bader_charge_e": 2.51}, "Mg": {"coordination": 3.9, "bond_A": 2.042, "bader_charge_e": 1.7}, "N": {"coordination": 3.8, "bond_A": 1.932, "bader_charge_e": -2.3}}, "mean_stress_in_the_plane_GPa": 0.0}, "r²SCAN": {"a_A": 3.221, "c_A": 5.063}, "PBEsol": {"a_A": 3.226, "c_A": 5.053}, "LDA": {"a_A": 3.201, "c_A": 5.002}, "gap_eV": {"r²SCAN+rVV10": 1.91, "r²SCAN": 1.92, "PBEsol": 1.62, "LDA": 1.59, "HSE06": 2.75}}, "layered hexagonal (held flat)": {"r²SCAN+rVV10": {"a_A": 3.218, "c_A": 4.464, "c_over_a": 1.388, "mean_u": 0.5, "least_and_most_buckling_of_a_column_A": [0.0, 0.0], "volume_per_cation_site_A3": 20.01, "by_element": {"Al": {"coordination": 3.7, "bond_A": 1.853, "bader_charge_e": 2.52}, "Ta": {"coordination": 4.1, "bond_A": 1.951, "bader_charge_e": 2.52}, "Mg": {"coordination": 3.9, "bond_A": 1.98, "bader_charge_e": 1.7}, "N": {"coordination": 3.8, "bond_A": 1.891, "bader_charge_e": -2.31}}, "mean_stress_in_the_plane_GPa": -27.0}, "r²SCAN": {"a_A": 3.221, "c_A": 4.481}, "PBEsol": {"a_A": 3.226, "c_A": 4.457}, "LDA": {"a_A": 3.201, "c_A": 4.409}, "gap_eV": {"r²SCAN+rVV10": 0.93, "r²SCAN": 0.95, "PBEsol": 0.66, "LDA": 0.61, "HSE06": 1.59}, "last_filled_and_first_empty_levels'_shifts_from_the_wurtzite_phase_eV": {"HSE06": [0.41, -0.75]}}}, "r²SCAN+rVV10_structure_of_the_wurtzite_phase": {"cell_A": [[9.653, 0.0, 0.0], [0.0, 11.146, 0.0], [0.0, 0.0, 10.101]], "fractional_positions": {"Al": "0.9969 0.0021 0.9889; 0.1669 0.2506 0.9927; 0.9912 0.0019 0.5052; 0.1648 0.2564 0.5004; 0.9924 0.1677 0.7548; 0.1571 0.4200 0.7566; 0.9958 0.6637 0.2497; 0.1681 0.9241 0.2480; 0.9952 0.4890 0.5031; 0.9856 0.6606 0.7517; 0.1599 0.9265 0.7599; 0.3385 0.1670 0.2602; 0.5061 0.4083 0.2547; 0.5061 0.2506 0.4925; 0.3367 0.4891 0.9985; 0.5100 0.7520 0.9902; 0.5050 0.9285 0.2601; 0.5063 0.9166 0.7563; 0.8259 0.2503 0.9893; 0.6634 0.1616 0.2543; 0.6673 0.0005 0.5015; 0.8281 0.2522 0.5051; 0.6725 0.1624 0.7527; 0.8312 0.4164 0.7522; 0.6645 0.4958 0.9930; 0.8284 0.9199 0.2551; 0.6747 0.4927 0.5054; 0.8300 0.7542 0.5040; 0.6738 0.6623 0.7590; 0.8326 0.9189 0.7540", "Ta": "0.9991 0.1653 0.2430; 0.1618 0.7526 0.4894; 0.3328 0.1656 0.7411; 0.3323 0.6662 0.2363; 0.3289 0.6688 0.7643; 0.6742 0.6649 0.2422", "Mg": "0.1611 0.4170 0.2512; 0.9979 0.5004 0.9991; 0.1533 0.7584 0.9991; 0.3368 0.9988 0.0021; 0.5059 0.2516 0.0016; 0.3387 0.0026 0.4903; 0.5083 0.4166 0.7537; 0.3344 0.4881 0.4988; 0.5109 0.7510 0.5031; 0.6697 0.0006 0.9978; 0.8369 0.4162 0.2496; 0.8420 0.7535 0.9885", "N": "0.9981 0.9958 0.1913; 0.1716 0.2367 0.1843; 0.9982 0.1651 0.4392; 0.1536 0.4122 0.4520; 0.9996 0.0050 0.6897; 0.1571 0.2520 0.6918; 0.9997 0.1712 0.9446; 0.1774 0.4094 0.9411; 0.9993 0.5131 0.1986; 0.1605 0.7560 0.2120; 0.9933 0.6663 0.4472; 0.1483 0.9178 0.4380; 0.9969 0.4989 0.6921; 0.1630 0.7586 0.6847; 0.0055 0.6644 0.9248; 0.1576 0.9279 0.9398; 0.3343 0.0013 0.2138; 0.5010 0.2456 0.2091; 0.3299 0.1825 0.4485; 0.5168 0.4134 0.4417; 0.3328 0.9931 0.6998; 0.5060 0.2388 0.6836; 0.3259 0.1723 0.9272; 0.5000 0.4252 0.9522; 0.3455 0.4996 0.1938; 0.5026 0.7578 0.1910; 0.3308 0.6691 0.4294; 0.5143 0.9185 0.4414; 0.3195 0.5095 0.7041; 0.5007 0.7431 0.7068; 0.3401 0.6626 0.9585; 0.5012 0.9053 0.9367; 0.6690 0.9999 0.2047; 0.8295 0.2378 0.1850; 0.6722 0.1652 0.4443; 0.8333 0.4112 0.4530; 0.6677 0.9976 0.6904; 0.8346 0.2484 0.6914; 0.6740 0.1699 0.9321; 0.8215 0.4105 0.9384; 0.6582 0.5015 0.1881; 0.8399 0.7562 0.2027; 0.6818 0.6577 0.4333; 0.8351 0.9170 0.4448; 0.6795 0.5080 0.6894; 0.8290 0.7528 0.6898; 0.6628 0.6605 0.9472; 0.8443 0.9245 0.9334"}}, "run_times": ["one phase's search with PET-MAD, and its r²SCAN+rVV10 relaxations in our DFT code, 2 runs (96 atoms): 169 to 267 s each on 8 vCPUs (AMD EPYC).", "one phase's r²SCAN+rVV10 relaxations in our DFT code as a clamped film, with starts and steps from PET-MAD (96 atoms): 194 s on 8 vCPUs (Intel Xeon).", "one route's r²SCAN+rVV10 relaxations and elastic bands in our DFT code, with starts and steps from PET-MAD (96 atoms): 644 s on 8 vCPUs (Intel Xeon).", "r²SCAN+rVV10 single points in our DFT code, with a search for lower electronic states and Bader charges (96 atoms): 590 s on 8 vCPUs (AMD EPYC 9755).", "the phases, bands and saddle relaxed again in r²SCAN, in our DFT code, with steps from PET-MAD (96 atoms): 1,219 s on 8 vCPUs (Intel Xeon).", "r²SCAN single points in our DFT code, with a search for lower electronic states (96 atoms): 521 s on 8 vCPUs (Intel Xeon).", "the phases, bands and saddle relaxed again in PBEsol, in our DFT code, with steps from PET-MAD (96 atoms): 410 s on 8 vCPUs (AMD EPYC).", "PBEsol single points in our DFT code, with a search for lower electronic states (96 atoms): 414 s on 8 vCPUs (AMD EPYC).", "the phases, bands and saddle relaxed again in LDA, in our DFT code, with steps from PET-MAD (96 atoms): 401 s on 8 vCPUs (AMD EPYC).", "LDA single points in our DFT code, with a search for lower electronic states (96 atoms): 189 s on 8 vCPUs (AMD EPYC).", "HSE06 single points in our DFT code, with a search for lower electronic states (96 atoms): 60 s on one H100."]}